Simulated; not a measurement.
{"formula": "Bi12SiO20", "space_group": "I23", "property": "relaxed structure and ground state", "method": {"name": "rVV10", "program": "VASP 6.6.1", "in_general": "The crystal is relaxed with density functional theory in VASP, a plane-wave PAW code, using rVV10, a nonlocal van der Waals functional, with spin. DFT starts from a learned potential's guess (PET-MAD or PET-OMat) where that lies near the starting structure, and from the starting structure too where the guess goes far. A few collinear magnetic orders are tried wherever a moment survives, and the relaxation keeps the starting symmetry unless such an order lowers it. All this is at 0 K, for perfectly ordered crystals, without zero-point energy, spin–orbit coupling or a Hubbard U. VASP gives the energies, forces and stresses, and our own optimiser moves the atoms and the cell, with the stress corrected for the finite cutoff.", "caveats": ["Spin–orbit coupling, which is left out, may narrow this gap. In our tests on 266 insulators with bismuth, pooled over methods from PBE and r²SCAN to hybrids and G₀W₀, it took 0.45 eV off the gap in the median, and up to 1.7."]}, "structure": {"cell": {"a": 10.242}, "sites": [["Bi", "24f", 0.0135, 0.176, 0.3176], ["Si", "2a", 0, 0, 0], ["O", "8c", 0.197, 0.197, 0.197], ["O", "8c", 0.4058, 0.4058, 0.4058], ["O", "24f", 0.0138, 0.3679, 0.7567]], "relaxed_in": "rVV10", "starting_structure": "a measured one from the Crystallography Open Database", "before_relaxation": {"space_group": "I23", "cell": {"a": 10.104}, "sites": [["Bi", "24f", 0.0159, 0.1757, 0.3173], ["Si", "2a", 0, 0, 0], ["O", "8c", 0.1965, 0.1965, 0.1965], ["O", "8c", 0.406, 0.406, 0.406], ["O", "24f", 0.0147, 0.3655, 0.7528]]}}, "values": {"volume_Å3_per_atom": 16.28, "density_g_per_cm3": 8.83, "formation_energy_eV_per_atom": -1.519, "band_gap_eV": 2.24, "least_direct_gap_eV": 2.53, "magnetic_order": "none"}, "measured": ["Measured at an unlisted temperature: a = 10.104 Å (Appl. Phys. A 74, S1016, 2002; COD 1533225). The relaxed volume is 4.2% larger. In the measured cell, the relaxed fractional coordinates put every atom within 0.05 Å of its measured place."], "notes_on_the_results": {"notes": ["Relaxed Bi₁₂SiO₂₀: space group I23, 33 atoms in the primitive cell, 16.28 Å³ per atom, 8.83 g/cm³", "Neighbours: Bi has 5 O (3 at 2.13 to 2.27 and 2 at 2.64 to 2.67 Å) [2 more O at 3.10 to 3.15 Å]. Si has 4 O at 1.67 Å [SiO₄ tetrahedron]. O1 has 3 Bi at 2.26 Å. O2 has 1 Si at 1.67 Å and 3 Bi at 2.67 Å. O3 has 3 Bi (1 at 2.13, 1 at 2.27 and 1 at 2.64 Å, the nearest two 118° apart). The shortest Bi–Bi distance is 3.62 Å and Bi–Si 3.72 Å.", "Formation energy: −1.519 eV per atom, from rhombohedral Bi (space group R-3m), Si (space group Fd-3m) and O₂ molecules.", "Magnetism: no moments survive from a start with parallel spins.", "Band gap (rVV10): 2.24 eV, indirect, from Γ to H. The least direct gap is 2.53 eV, at a point near k = (0.6, 0, 0). Spin–orbit coupling, which is left out, may narrow this gap. In our tests on 266 insulators with bismuth, pooled over methods from PBE and r²SCAN to hybrids and G₀W₀, it took 0.45 eV off the gap in the median, and up to 1.7. Here k is in the reciprocal axes of the conventional cell."]}, "run_times": {"this_calculation": ["The learned potential PET-MAD, first guess at the structure, which DFT may not use (33 atoms): 16 s on 4 vCPUs (AMD EPYC).", "VASP, rVV10 single point (33 atoms, 2×2×2 k-mesh, spin-polarised, light settings): 2.0 min on 32 vCPUs (AMD EPYC).", "The learned potential PET-OMat, finite-difference Hessian to precondition DFT's relaxation, 2 runs (33 atoms): 8 to 10 s each on 4 vCPUs (AMD EPYC).", "VASP, rVV10 relaxation, 2 runs (33 atoms): 3.9 min (2×2×2 k-mesh, 4 steps) and 5.7 min (32 k-points, 3 steps) on 32 vCPUs (AMD EPYC).", "VASP, rVV10 single point with band energies (33 atoms, 3×3×3 k-mesh, bands at 62 k-points): 9.3 min on 32 vCPUs (AMD EPYC).", "Together these used 11 vCPU-hours."]}}